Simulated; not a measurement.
{"formula": "BaSr3Ca3", "space_group": "R-3", "property": "Bader charges", "method": {"name": "r²SCAN, with Bader's analysis of the density", "program": "our DFT code", "known_error": "In our tests on over 100 crystals, our DFT code's and VASP's mean charges of an element differed by 0.01 e in the median, and by about 0.3 e at most, in perchlorates, where our DFT code's match a calculation with all the electrons."}, "notes": ["A Bader charge is not an oxidation state: in a salt it's usually smaller, and in an alloy it also counts how the atoms share the space.", "Our own script averages the atoms' charges, and gives any maximum of the density on a bond between two like atoms of a non-metal or metalloid to those atoms."], "caution": "Some of these results are doubtful; see the notes after them.", "structure": {"cell": {"a": 11.054, "c": 20.712}, "sites": [["Ba", "6c", 0, 0, 0.2413], ["Sr", "18f", 0.0398, 0.2382, 0.4163], ["Ca", "18f", 0.0475, 0.2325, 0.9201]], "relaxed_in": "r²SCAN", "starting_structure": "a calculated one from the Alexandria database"}, "values": {"mean_charges_e": null}, "ground_state": {"method": "r²SCAN", "program": "our DFT code", "energy_above_hull_meV_per_atom": 30, "magnetic_order": "ferromagnetic", "kind_of_order_is_decided_in_this_method": false}, "notes_on_the_results": {"notes": ["A run for this analysis departs from the ground state's: a moment differs by 1.36 μB. So one of the two isn't converged, or they are in different states. For that reason its figures, which follow, don't count as the crystal's values.", "Bader charges, in e, as each element's mean: Ba +0.48, Sr +0.45 and Ca −0.56.", "The density has maxima away from the nuclei, whose 0.14 electrons per formula unit belong to no atom.", "The atoms' regions have mean volumes, in Å³, of: Ba 48.4, Sr 44.4 and Ca 60.2.", "The remaining notes are on the crystal's structure and ground state.", "The magnetic order is undecided, since a rougher run with opposed spins, which are slight within the atomic spheres, ended near or below parallel spins and wasn't followed up. DFT often gives a metal weak moments that the real one lacks, so this one's may not be real."]}, "run_times": {"this_property": ["Our DFT code, r²SCAN single point with Bader charges, 2 runs (14 atoms, 162 k-points, spin-polarised): 5.7 to 26 min each on 16 vCPUs (AMD EPYC)."]}}